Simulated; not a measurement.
{"material": "amorphous SiO₂/largely crystalline HfO₂ with an oxide layer of P, at 3.6×10¹⁴ cations/cm²", "family": "thinner and thicker dipole layers between amorphous silica and largely crystalline hafnia", "design": {"dopant": "P", "codopant": null, "share": 50, "cations": 4}, "added_cations_1e14_per_cm2": {"P": 3.63}, "method": "Learned potentials made this structure. NEP89 quenched the two films, and PET-MAD relaxed them, and then, with every mass set to 25 u, melted the middle of the stack at 5000 K, held it at 3200 K for 4.5 ps, cooled it to 1400 K in 9 ps and then to 100 K, and relaxed it. r²SCAN at 500 eV (PAW, Γ point, dipole correction) then relaxed it for up to 12 steps, towards 0.12 eV/Å. Atoms tagged 0 stayed where the potentials put them, and those tagged 2 moved as one body. The undoped stacks' and crystalline oxides' values were calculated beforehand in the DFT code, with the same PAW files. A threshold shift is the vacuum step of a blank, which is the same stack with a layer of HfO₂, less this stack's. In trials with P alone, at eight cations a cell, no chain of bonds joined the silica to the hafnia in 3 of 16 cells. The shift of such a cell is that of two separate faces with the oxide between them, and not of a bonded gate stack. The blank's layer has as many cations as this one. What HSE06 adds to the blank is taken from a blank with eight. No cell was tested for whether bonds still join the silica to the hafnia.", "check_against_measurements": "At this dose the method failed its check. With La, Al and Y, mean shifts from the blank were 0.165 V off, where predicting no shift gives 0.166, though the three came out in the measured order. From the stack with no layer, which wasn't the check's zero, they were 0.05 V off. The measured values were interpolated or scaled from other doses, and the other elements and quantities are unchecked at this one. No measured shift was compared for P.", "limits": "There is no silicon channel, gate metal or fixed charge, and the layer was put at the interface by hand. The potentials have no explicit long-range electrostatics. PET-MAD's energies favour large dipoles more than r²SCAN's do, so it probably exaggerates differences between layers. The slab's free faces can set its gap. The melt's height is fixed by an assumed volume for each oxide, which the added thickness mostly repeats.", "note": "This is one small glass. Its step scatters from glass to glass by 0.6 to 1.2 V, depending on the layer, so only the mean of many is a prediction. A state's shares are as the DFT code divides it among the atoms, and another division would give other shares.", "zero_of_the_shifts": "The blank only adds HfO₂ to HfO₂, which should shift nothing, yet its vacuum step lies 0.21 ± 0.05 V from that of the stack with no layer, for an unknown cause. So the zero of these shifts is unsure by about that much, and those from the blank were mostly more negative than the measured ones.", "threshold_shift_of_all_cells_V": {"mean": -0.43, "standard_error": 0.091, "cells": 123, "mean_from_the_stack_with_no_layer": -0.207}, "r2SCAN": {"vacuum_step_hafnia_less_silica_eV": -1.522, "slab_gap_eV": 3.567, "highest_filled_state_shares": {"O": 0.94, "Si": 0.0, "Hf": 0.01, "P": 0.04}, "lowest_empty_state_shares": {"O": 0.39, "Si": 0.0, "Hf": 0.61, "P": 0.0}, "threshold_shift_V": 0.3, "largest_force_left_eV_per_angstrom": 0.095, "dopants": {"P": {"effective_coordination_number": 3.93, "oxygen_bond_angstrom": 1.533, "share_of_its_oxygens_on_Si": 0.31, "share_of_its_oxygens_on_Hf": 0.62}}, "Si_O_Si_bridges": 45, "oxygens_on_one_Si": 6, "O_O_bonds": 0}, "structure_from_the_learned_potentials": {"cell_angstrom": [10.5, 10.5, 29.0], "elements": "O O Si O Si O Si O O O O Si O Si O O Si O O O O O O Si O O O O Si O O O Si Si Si O O Si O O Si O Si O O Si Si O O Si O Si Si O Si Si O O O O O O O O O O O Si O O Si Si Hf O O Hf O Hf Hf O O O O O O Hf O Hf O O O O O Hf Hf O Hf Hf O O Hf Hf O O Hf Hf Hf O O Hf O Hf O O O O O O Hf Hf O O O Hf O Hf O O O O O O O O O O O O Hf O O O Hf Hf O O P O O O O P P O O P O O", "tags": "11100011000100101010111111001111011110100100110001010000101110011011010122222211221222221121222212211121121121211122221212121121112111112112112111111111111111", "positions_angstrom": [[7.098, 2.847, 10.745], [3.446, 8.235, 11.836], [0.55, 6.298, 11.075], [10.055, 2.446, 9.23], [4.059, 4.326, 6.28], [10.076, 6.903, 8.072], [3.198, 6.77, 12.543], [8.578, 1.339, 12.56], [9.13, 8.247, 6.193], [6.52, 6.773, 8.035], [8.006, 0.011, 6.125], [4.685, 8.948, 11.043], [5.602, 4.932, 6.214], [1.937, 6.441, 5.972], [1.142, 7.398, 10.018], [5.473, 0.71, 6.863], [6.202, 5.891, 12.39], [7.048, 4.171, 8.267], [7.189, 7.139, 12.626], [9.766, 10.467, 7.978], [9.04, 0.252, 10.346], [5.428, 7.964, 10.003], [4.17, 10.216, 10.174], [3.327, 0.988, 9.717], [4.935, 4.557, 9.8], [9.776, 6.892, 11.847], [3.003, 5.303, 5.434], [2.064, 6.485, 7.597], [9.283, 0.059, 11.917], [6.152, 5.128, 13.87], [2.004, 3.782, 9.589], [4.615, 6.055, 12.187], [3.913, 1.186, 6.707], [8.405, 7.728, 11.722], [6.516, 4.162, 9.9], [5.855, 9.466, 12.048], [1.897, 5.994, 11.937], [9.46, 9.825, 6.488], [6.913, 5.265, 11.056], [7.665, 1.368, 8.32], [1.809, 9.397, 6.23], [8.025, 7.831, 10.127], [6.841, 5.403, 7.212], [6.835, 9.361, 8.239], [8.668, 9.174, 12.372], [0.496, 3.465, 10.115], [6.793, 7.977, 9.094], [0.389, 10.054, 5.704], [3.007, 0.001, 5.997], [5.79, 10.496, 13.301], [3.948, 2.685, 5.988], [3.6, 3.793, 9.256], [1.074, 7.456, 8.433], [0.328, 6.162, 5.667], [9.141, 1.09, 8.994], [9.542, 6.713, 6.545], [2.571, 1.586, 12.589], [3.537, 4.511, 7.761], [4.048, 2.395, 10.055], [6.052, 1.515, 12.75], [10.43, 4.956, 10.362], [3.166, 1.264, 8.152], [1.465, 8.93, 7.792], [0.53, 2.715, 11.556], [3.004, 6.7, 14.16], [2.218, 7.992, 5.468], [0.345, 0.141, 12.312], [7.357, 2.333, 12.289], [8.254, 5.712, 6.432], [1.819, 0.822, 10.265], [6.946, 0.243, 7.369], [1.266, 1.291, 11.702], [9.835, 8.943, 23.128], [2.831, 2.446, 21.56], [8.08, 4.85, 23.555], [8.084, 1.036, 22.04], [9.829, 2.448, 21.557], [4.582, 1.036, 22.043], [4.806, 5.176, 18.238], [5.726, 9.025, 18.045], [2.831, 7.694, 21.543], [1.083, 10.088, 23.56], [7.988, 8.976, 19.704], [8.086, 10.092, 23.561], [9.833, 5.167, 21.741], [6.334, 8.945, 23.132], [6.332, 10.421, 21.751], [1.084, 6.282, 22.023], [6.296, 2.968, 15.255], [8.117, 1.709, 19.885], [4.58, 10.092, 23.566], [9.717, 6.672, 17.768], [9.838, 7.694, 21.541], [2.833, 3.699, 23.141], [6.332, 3.703, 23.136], [8.081, 2.406, 23.512], [2.847, 2.268, 19.392], [9.831, 3.7, 23.139], [9.834, 10.421, 21.745], [10.307, 9.517, 18.642], [6.414, 10.191, 16.661], [8.082, 5.342, 17.674], [4.584, 2.404, 23.517], [6.745, 4.063, 18.499], [6.469, 7.812, 19.382], [1.083, 1.035, 22.039], [10.006, 2.473, 19.367], [2.951, 1.642, 17.496], [1.083, 7.646, 23.499], [9.581, 7.862, 19.458], [1.083, 4.844, 23.557], [0.925, 5.416, 17.954], [4.16, 10.483, 13.518], [6.372, 6.482, 17.754], [6.333, 5.168, 21.735], [8.086, 7.652, 23.494], [6.328, 2.447, 21.556], [2.835, 5.164, 21.743], [2.843, 7.626, 19.43], [8.084, 6.285, 22.021], [8.48, 9.939, 16.911], [4.584, 4.848, 23.557], [9.619, 4.153, 18.257], [2.832, 8.943, 23.131], [1.096, 1.319, 19.955], [4.582, 2.282, 16.35], [1.078, 2.401, 23.514], [0.992, 6.736, 19.756], [9.833, 1.344, 17.761], [7.926, 4.809, 15.645], [6.335, 7.697, 21.542], [2.736, 9.306, 18.554], [1.434, 3.727, 18.99], [2.91, 6.072, 18.183], [0.492, 10.139, 16.411], [4.284, 4.184, 16.692], [4.586, 7.651, 23.494], [4.461, 0.107, 16.159], [6.235, 2.329, 19.424], [2.833, 10.419, 21.747], [8.067, 6.38, 19.796], [4.594, 1.178, 19.956], [4.583, 6.283, 22.022], [2.557, 10.046, 16.678], [4.664, 6.751, 19.886], [6.585, 10.1, 14.617], [7.05, 4.091, 14.611], [1.422, 5.83, 16.032], [4.424, 3.648, 19.459], [7.823, 3.519, 13.364], [2.474, 8.117, 16.074], [1.768, 7.09, 15.134], [9.877, 10.342, 17.401], [0.629, 7.576, 14.35], [3.785, 2.299, 14.517], [3.138, 1.064, 13.923], [6.162, 1.5, 17.544], [2.098, 0.434, 14.78]]}, "structure_after_r2SCAN": {"cell_angstrom": [10.5, 10.5, 29.0], "elements": "O O Si O Si O Si O O O O Si O Si O O Si O O O O O O Si O O O O Si O O O Si Si Si O O Si O O Si O Si O O Si Si O O Si O Si Si O Si Si O O O O O O O O O O O Si O O Si Si Hf O O Hf O Hf Hf O O O O O O Hf O Hf O O O O O Hf Hf O Hf Hf O O Hf Hf O O Hf Hf Hf O O Hf O Hf O O O O O O Hf Hf O O O Hf O Hf O O O O O O O O O O O O Hf O O O Hf Hf O O P O O O O P P O O P O O", "tags": "11100011000100101010111111001111011110100100110001010000101110011011010122222211221222221121222212211121121121211122221212121121112111112112112111111111111111", "positions_angstrom": [[7.156, 2.942, 10.754], [3.434, 8.357, 11.808], [0.54, 6.344, 11.093], [10.055, 2.446, 9.23], [4.059, 4.326, 6.28], [10.076, 6.903, 8.072], [3.174, 6.917, 12.549], [8.594, 1.406, 12.574], [9.13, 8.247, 6.193], [6.52, 6.773, 8.035], [8.006, 0.011, 6.125], [4.707, 9.031, 11.043], [5.602, 4.932, 6.214], [1.937, 6.441, 5.972], [1.135, 7.424, 10.018], [5.473, 0.71, 6.863], [6.167, 6.001, 12.346], [7.048, 4.171, 8.267], [7.16, 7.24, 12.595], [9.766, 10.467, 7.978], [9.07, 0.285, 10.365], [5.456, 8.004, 10.044], [4.209, 10.264, 10.127], [3.334, 1.023, 9.715], [4.928, 4.592, 9.802], [9.754, 6.922, 11.857], [3.003, 5.303, 5.434], [2.064, 6.485, 7.597], [9.313, 0.123, 11.943], [6.15, 5.206, 13.806], [2.0, 3.799, 9.587], [4.575, 6.166, 12.202], [3.913, 1.186, 6.707], [8.408, 7.795, 11.713], [6.515, 4.215, 9.898], [5.82, 9.603, 12.083], [1.878, 6.096, 11.99], [9.46, 9.825, 6.488], [6.879, 5.36, 11.023], [7.665, 1.368, 8.32], [1.809, 9.397, 6.23], [8.045, 7.872, 10.112], [6.841, 5.403, 7.212], [6.835, 9.361, 8.239], [8.692, 9.233, 12.376], [0.479, 3.5, 10.099], [6.793, 7.977, 9.094], [0.389, 10.054, 5.704], [3.007, 0.001, 5.997], [5.762, 10.666, 13.307], [3.948, 2.685, 5.988], [3.597, 3.821, 9.262], [1.074, 7.456, 8.433], [0.328, 6.162, 5.667], [9.141, 1.09, 8.994], [9.542, 6.713, 6.545], [2.601, 1.818, 12.515], [3.537, 4.511, 7.761], [4.064, 2.426, 10.037], [6.077, 1.674, 12.757], [10.444, 5.002, 10.361], [3.166, 1.264, 8.152], [1.465, 8.93, 7.792], [0.486, 2.768, 11.545], [3.004, 6.985, 14.173], [2.218, 7.992, 5.468], [0.375, 0.228, 12.349], [7.412, 2.442, 12.302], [8.254, 5.712, 6.432], [1.836, 0.863, 10.287], [6.946, 0.243, 7.369], [1.276, 1.377, 11.707], [9.799, 9.512, 23.112], [2.795, 3.015, 21.543], [8.044, 5.419, 23.538], [8.048, 1.604, 22.023], [9.794, 3.017, 21.54], [4.546, 1.604, 22.026], [4.778, 5.667, 18.147], [5.685, 9.464, 17.992], [2.796, 8.262, 21.526], [1.047, 10.656, 23.544], [7.948, 9.482, 19.64], [8.05, 10.661, 23.544], [9.798, 5.735, 21.724], [6.298, 9.513, 23.116], [6.296, 10.989, 21.734], [1.049, 6.85, 22.006], [6.37, 3.133, 15.262], [8.081, 2.235, 19.871], [4.544, 10.66, 23.549], [9.654, 7.168, 17.737], [9.802, 8.263, 21.524], [2.798, 4.268, 23.124], [6.297, 4.271, 23.119], [8.045, 2.975, 23.495], [2.809, 2.767, 19.353], [9.796, 4.269, 23.122], [9.799, 10.989, 21.728], [10.261, 10.044, 18.628], [6.381, 10.64, 16.646], [8.052, 5.795, 17.571], [4.548, 2.973, 23.5], [6.724, 4.561, 18.455], [6.449, 8.285, 19.355], [1.047, 1.604, 22.022], [9.969, 2.994, 19.355], [2.915, 2.12, 17.46], [1.047, 8.214, 23.482], [9.542, 8.373, 19.428], [1.048, 5.413, 23.54], [0.88, 5.925, 17.949], [4.134, 10.739, 13.526], [6.378, 6.955, 17.707], [6.297, 5.736, 21.718], [8.05, 8.22, 23.477], [6.292, 3.015, 21.539], [2.799, 5.733, 21.726], [2.822, 8.113, 19.411], [8.048, 6.853, 22.004], [8.458, 10.499, 16.89], [4.549, 5.417, 23.54], [9.578, 4.673, 18.266], [2.797, 9.511, 23.114], [1.059, 1.844, 19.942], [4.54, 2.723, 16.306], [1.043, 2.97, 23.496], [0.96, 7.248, 19.728], [9.829, 1.878, 17.738], [7.93, 5.056, 15.586], [6.299, 8.266, 21.525], [2.694, 9.77, 18.515], [1.4, 4.23, 18.948], [2.884, 6.568, 18.148], [0.476, 10.652, 16.403], [4.372, 4.662, 16.574], [4.551, 8.219, 23.477], [4.435, 0.566, 16.123], [6.195, 2.844, 19.39], [2.797, 10.987, 21.73], [8.036, 6.904, 19.794], [4.544, 1.71, 19.946], [4.548, 6.852, 22.005], [2.538, 10.483, 16.63], [4.642, 7.249, 19.86], [6.532, 10.277, 14.64], [7.098, 4.251, 14.577], [1.361, 6.301, 16.026], [4.38, 4.158, 19.374], [7.902, 3.643, 13.368], [2.463, 8.57, 15.976], [1.765, 7.5, 15.075], [9.857, 10.876, 17.386], [0.667, 7.973, 14.232], [3.846, 2.649, 14.408], [3.175, 1.397, 13.878], [6.068, 1.949, 17.567], [2.093, 0.875, 14.758]]}, "run_times": ["melt and quench of 2 cells with the learned potential PET-MAD, 64 runs (158 atoms): 2,179 to 6,415 s each on 4 vCPUs (AMD EPYC, Intel Xeon).", "r²SCAN relaxation, 128 runs (158 atoms): 103 to 735 s each on 16 vCPUs (AMD EPYC, Intel Xeon).", "HSE06 single point, 4 runs (158 atoms): 361 to 470 s each on 16 vCPUs (AMD EPYC)."]}